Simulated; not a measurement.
{"formula": "LiCuIn2Te4", "space_group": "I-4", "property": "electric field gradients and quadrupole couplings", "method": {"name": "r²SCAN+rVV10", "program": "dft", "known_error": "In our tests on 74 crystals, 83 quadrupole couplings of various elements lay typically 10% from the measured ones, and within 25% four times in five, though small ones can be far off."}, "notes": ["The gradients are for atoms at rest. Vzz is the tensor's principal value of largest size. A coupling is the size of eQVzz/h, for the isotope's tabulated quadrupole moment Q (Stone, IAEA, INDC(NDS)-0833, 2021). A site's number counts its element's sites in the structure's order.", "Spin–orbit coupling is left out, which can move the gradients at and beside In and Te. In our tests it moved some heavy elements' by next to nothing, and Bi's in Bi₂Se₃ by over half.", "The remaining notes are on the crystal's structure and ground state.", "r²SCAN+rVV10 puts Cu's and Ag's filled d levels too high, so such a compound's gap is typically 0.6 to 1.1 eV too narrow, and can close.", "With spin–orbit coupling a gap in r²SCAN+rVV10 is usually too narrow, so it needn't be nearer the real one than the gap without."], "values": {"sites": {"Li": {"Vzz_1e21_V_per_m2": 0.0}, "Cu": {"Vzz_1e21_V_per_m2": 0.5, "asymmetry": 0.0, "Vzz_axis": "along c", "isotope": "63Cu", "quadrupole_coupling_size_MHz": 2.64, "highest_NQR_line_MHz": 1.32}, "In1": {"Vzz_1e21_V_per_m2": -0.92, "asymmetry": 0.0, "isotope": "115In", "quadrupole_coupling_size_MHz": 17.2, "highest_NQR_line_MHz": 2.87}, "In2": {"Vzz_1e21_V_per_m2": 1.48, "asymmetry": 0.0, "isotope": "115In", "quadrupole_coupling_size_MHz": 27.7, "highest_NQR_line_MHz": 4.62}, "Te": {"Vzz_1e21_V_per_m2": -33.1, "asymmetry": 0.53}}}, "structure": {"cell": {"a": 6.281, "c": 12.6}, "sites": [["Li", "2a", 0, 0, 0], ["Cu", "2c", 0, 0.5, 0.25], ["In", "2b", 0, 0, 0.5], ["In", "2d", 0, 0.5, 0.75], ["Te", "8g", 0.2273, 0.2592, 0.129]], "relaxed_in": "r²SCAN+rVV10", "starting_structure": "a calculated one from the Materials Project"}, "ground_state": {"method": "r²SCAN+rVV10", "program": "dft", "energy_above_hull_meV_per_atom": 6, "magnetic_order": "none"}, "notes_on_the_results": {"notes": ["By Löwdin's projections, Cu's d orbitals hold 9.84 electrons, and dxy + dx²−y² − (dxz + dyz)/2 − dz² is +0.01, with z along the axis of Vzz. These counts move charge from anions to cations, so they compare only between sites with like neighbours, and to about 0.03 electron. A positive imbalance makes Vzz more positive, but uneven p orbitals, which aren't counted, often outweigh it.", "At Li, Vzz is under 0.005 in size, and is counted as zero."]}, "run_times": {"this_property": ["r²SCAN+rVV10 single point with electric field gradients (8 atoms, 144 k-points): 46 s on 4 vCPUs (Intel Xeon).", "r²SCAN+rVV10 single point (8 atoms, 144 k-points): 75 s on 4 vCPUs (Intel Xeon).", "Together these used 8.1 vCPU-minutes."]}}